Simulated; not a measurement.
{"formula": "Ba6Pd2Au", "space_group": "C2/m", "property": "magnetic moments under pressure", "method": {"name": "r²SCAN+rVV10, from cells of slightly less and more volume with the shape and atoms relaxed, at 0 K", "program": "dft", "known_error": "In our tests of r²SCAN on three strongly magnetic metals, the net moment's fall with pressure was within 12% of the measured one in two of them, but three times too small in YFe₂, and in 29 crystals whose d ln m/d ln V was 1 or more, another meta-GGA found no magnetic order in half, and typically differed by a factor of two in the rest."}, "notes": ["Its molecules, chains or layers are only weakly bound to one another, so the modulus, and any slope per GPa, is rough.", "The values leave out spin–orbit coupling."], "caution": "The crystal's structure or ground state is in some doubt; see the notes after the results.", "structure": {"cell": {"a": 19.842, "b": 4.619, "c": 9.064, "beta": 101.12}, "sites": [["Ba", "4i", 0.1662, 0, 0.0972], ["Ba", "4i", 0.1706, 0, 0.5748], ["Ba", "4i", 0.4944, 0, 0.7482], ["Pd", "4i", 0.3334, 0, 0.6657], ["Au", "2a", 0, 0, 0]], "relaxed_in": "r²SCAN+rVV10", "starting_structure": "a calculated one from the Alexandria database"}, "values": {"log_moment_slope_with_log_volume": -2.19, "hydrostatic_bulk_modulus_GPa": 12.2}, "ground_state": {"method": "r²SCAN+rVV10", "program": "dft", "energy_above_hull_meV_per_atom": 8, "magnetic_order": "ferromagnetic", "kind_of_order_is_decided_in_this_method": false}, "notes_on_the_results": {"notes": ["With 2% less and more volume (steps of 0.02 in ln V), and the shape and atoms relaxed, in the same magnetic order, the pressure changes by +0.26 and −0.23 GPa, which is a bulk modulus of 12.2 GPa. Each 1% of volume changes a by 0.42%, b by 0.18% and c by 0.49%, and the angles too.", "The integral of the spin density's size, which is 0.16 μB per atom, changes by +3.31% when squeezed and by −5.43% when stretched, so d ln m/d ln V is −2.19. The net moment changes by +0.031 and −0.048 μB per formula unit.", "The remaining notes are on the crystal's structure and ground state.", "The magnetic order is undecided, since no order with opposed spins was tried. DFT often gives a metal weak moments that the real one lacks, so this one's may not be real."]}, "run_times": {"this_property": ["r²SCAN+rVV10 relaxation in a fixed cell, 9 runs (9 atoms, 240 k-points, spin-polarised): from 55 s (2 steps) to 96 s (3 steps) on 16 vCPUs (AMD EPYC), summing to 11 min."]}}